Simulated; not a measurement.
{"formula": "Sc8As4PS3", "space_group": "R-3m", "property": "phonon-limited electrical resistivity", "method": {"name": "Harmonic phonons and their coupling to the electrons by linear response in r²SCAN, without spin–orbit coupling, and then the Boltzmann equation, whose result our own script scales to the converged plasma energy", "program": "dft", "known_error": "In our tests it gave 0.35 to 1.6 times the measured resistivities of 37 compounds, and typically 0.85 times."}, "notes": ["As and P are ordered here on sites with like surroundings, over which a real sample may mix them at random. The resistivity is the ordered model's. Scattering by disorder is left out, and can far outweigh the phonons', so the disordered alloy's may be many times higher.", "The mesh of phonons stands for a supercell 13 Å wide. The electrons' smearing of 0.4 eV, with which the phonons were calculated, can hide a weak charge-density wave. For the sums over the Fermi surface, the phonons and their coupling were interpolated onto a much denser mesh.", "The resistivity that is given without an axis is the inverse of the conductivity's mean over directions, the mean free path is a mean too, and the plasma energy a root mean square.", "The wire is a square one along the best of three directions at right angles, whose walls scatter every electron diffusely. Wires in other directions may differ: in our two tests on cubic metals, they gave up to 7% more in NiAl, and about twice as much in ReO₃.", "In our tests on 20 superconductors, λ in r²SCAN was typically 1.5 times the value inferred from experiment."], "caution": "Some of these results are doubtful; see the notes after them.", "structure": {"cell": {"a": 7.581, "c": 18.561}, "sites": [["Sc", "6c", 0, 0, 0.25], ["Sc", "18h", 0.1648, 0.8352, 0.5821], ["As", "3a", 0, 0, 0], ["As", "9e", 0.5, 0, 0], ["P", "3b", 0, 0, 0.5], ["S", "9d", 0.5, 0, 0.5]], "relaxed_in": "r²SCAN", "starting_structure": "a calculated one from the Alexandria database"}, "values": {"resistivity_300K_microohm_cm": 17, "resistivity_by_axis_300K_microohm_cm": {"a": 17, "c": 17}, "resistivity_rise_300K_percent_per_K": 0.39, "resistivity_77K_microohm_cm": 1.6, "resistivity_of_8nm_wire_along_best_of_three_axes_300K_microohm_cm": 40, "current_weighted_mean_free_path_300K_nm": 10, "drude_lifetime_300K_fs": 14, "electronic_thermal_conductivity_by_wiedemann_franz_300K_W_per_m_K": 43, "plasma_energy_eV": 4.4, "plasma_energy_by_axis_eV": {"a": 4.4, "c": 4.5}, "root_mean_square_fermi_speed_1e6_m_per_s": 0.69, "states_of_both_spins_at_fermi_level_per_eV_per_atom": 0.3, "electron_phonon_coupling_lambda": 0.25, "transport_electron_phonon_coupling": 0.31, "phonon_energy_below_which_half_of_the_transport_coupling_lies_meV": 27, "phonon_energy_below_which_half_of_the_resistivity_at_77K_lies_meV": 22}, "ground_state": {"method": "r²SCAN", "program": "dft", "energy_above_hull_meV_per_atom": 7, "magnetic_order": "none"}, "notes_on_the_results": {"notes": ["In μΩ cm, the resistivity is 1207 times the transport coupling, λ_tr, over the square of the plasma energy in eV, times 0.92 for how fully 300 K excites the phonons, and times 0.98 for the rest: the current favours the states that scatter least, and the bands change within kT of the Fermi level. The rise with temperature and the value at 77 K are by Ziman's formula, which at 77 K lay 10 to 80% above the full Boltzmann equation in our tests.", "The mean free path isn't scaled to the converged plasma energy, and its convergence with the mesh for the Fermi surface wasn't checked. With an eighth of the points on the mesh for the Fermi surface, the resistivity comes out 3% lower, and changes by up to 3% along single directions, and the wire's differs by 1%. The full mesh's density of states is within 3% of the converged one. The phonons' own mesh wasn't refined. The phonons were calculated directly at none of the wavevectors that would double the primitive cell, so an instability there could be missed."]}, "run_times": {"this_property": ["r²SCAN single point (16 atoms, 3×3×3 k-mesh): 10 s on 4 vCPUs (Intel Xeon).", "r²SCAN single point (16 atoms, 7×7×7 k-mesh): 5 s on 16 vCPUs (AMD EPYC).", "r²SCAN relaxation (16 atoms, 5×5×5 k-mesh, 2 steps): 4 s on 16 vCPUs (AMD EPYC).", "r²SCAN DFPT electron–phonon coupling with its ground state, Boltzmann resistivity and Eliashberg equations (16 atoms, 243 k-points, 9-point q-mesh, 4,608-point fine k- and q-mesh): 2.6 h on 60 vCPUs (Intel Xeon).", "Together these used 154 vCPU-hours."]}}